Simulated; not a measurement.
{"case": "F as an interstitial at the interface of AlN on GaN(0001)", "method": "The results below are calculated by density functional theory, and not measured. Each follows the name of its functional. The learned potential PET-MAD relaxed 116 starting structures. From its lowest, the roomiest holes, forms found in other regions and displacements of the best, r²SCAN in our DFT code (PAW, 500 eV, Gaussian smearing of 0.1 eV) relaxed 25 to 0.02 eV/Å on a shifted 4×4 k-mesh, and gave the listed sites' values on 10×10. The cell keeps the clean superlattice's size. HSE06, also in our DFT code, ran on the whole cell at r²SCAN's structures. Its value is its difference from r²SCAN on 4×4, added to r²SCAN's. Taking that on 3×3 instead moves the energies and shifts that are given by up to 0.01 eV. For 2 of HSE06's sites our DFT code warned that a state with a gap or unpaired electrons might lie lower, which wasn't pursued. Band edges are the bulk crystal's in the same functional, placed in the cell by the potential at its atoms. A site has spin only where a moment is given, but HSE06 also allows it on the others that have no wide gap. Nothing has spin–orbit coupling.", "check_against_measurements": "Eight partition energies, of B, P and As between Si or Ge and SiGe and of Be and Zn at junctions on GaAs and InP, were compared with values worked out from measured concentrations, after scaling to the measured alloy where that differed. r²SCAN had the preferred side right in all eight and missed them by 0.05 eV (root mean square), and HSE06 by 0.07 eV, against 0.12 eV for guessing no preference. Arsenic was tested only against Ge, and the values on Si are means over two ordered alloys, of which that with 25% Ge gave P no preference. No measurement tested the segregation energies to the interface itself, the shifts, the offsets, any interstitial, any other dopant or host, or any other sort of junction.", "numerical_checks": "In 13 cases at such junctions, r²SCAN single points in VASP came within 0.02 eV of our DFT code's for one segregation energy each and any shift, and a finer k-mesh moved those by up to 0.02 eV. A longer search found no lower site for that energy. In eight more, with Li, Na, Cu, Br, Tl, Pb, Sc and Cd, r²SCAN in VASP came within 0.03 eV.", "limits": "This is one ordered interface at 0 K, with one dopant atom in each cell. It has no steps, dislocations, vacancies, clusters or second phases, which can dominate a real sample, and nothing tests whether so much of the dopant would dissolve.", "interface": "Calculated figures here are r²SCAN's, unless another method is named. The cell is a coherent (0001) superlattice of 23 Å of GaN and 22 Å of AlN, in the wurtzite structure, at r²SCAN's lattice constant of GaN (a = 3.183 Å). The AlN is stretched by 2.4% in the plane. The two interfaces have opposite polarisation charges, and the doped one, in the cell's middle, has the AlN on the Ga-polar face. In the clean cell no carriers screen those charges, so an electron's energy changes by −0.52 eV/nm upwards through the GaN and by +0.58 through the AlN. These fields depend on the layers' thicknesses, and a dopant's carriers can screen them. The atoms and the period were relaxed in r²SCAN from the ideal lattice's sites. No intermixed or stepped interface was tried, and there are no dislocations.", "definitions": "The segregation energy is that of the cell with F on the lowest site found at the interface, less that with it on the lowest found in one side's interior, both as an interstitial. It is negative where the dopant prefers the interface, which reaches from about 2.6 Å under the boundary to 2.5 Å over it. The boundary is the height at which GaN, below, meets AlN. The energies in sites count from that lowest site at the interface. Every cell is neutral and has one dopant, so in an interior too the dopants form a sheet. Its carriers can pass to the other side, 1 to 2 nm away, so that reference isn't a bulk crystal's at a set Fermi level. The shift is the rise that the dopant gives to the bands of AlN against those of GaN, from the electrostatic potential at each side's deep atoms, followed along its slope to the boundary. Only one of the cell's two interfaces is doped. An offset is the edge of AlN less that of GaN. It wasn't tried in place of N, Ga or Al, where it may lie lower.", "warnings": ["There is no value at a lower density, so how far the results are from a lone dopant's is untested.", "Some of these results are doubtful; see the notes after them."], "dopant_density_in_1e14_per_cm2": 2.85, "segregation_energy_eV": {"from the interior of GaN": {"r2SCAN": -0.46, "HSE06": -0.52}, "from the interior of AlN": {"r2SCAN": -0.18, "HSE06": 0.29}}, "band_offset_shift_eV": {"r2SCAN": null, "HSE06": null}, "lowest_site_at_the_interface": {"relaxed_in": "r2SCAN", "place": "the interface", "sort": "as an interstitial", "height_over_the_boundary_A": 2.1, "neighbours": "3 Al at 1.88 Å"}, "partition_energy_eV": {"inside AlN less inside GaN": {"r2SCAN": -0.28, "HSE06": -0.81}}, "band_offsets_eV": {"r2SCAN": {"clean": {"valence": -0.5, "conduction": 1.51}}, "HSE06": {"clean": {"valence": -0.48, "conduction": 1.39}}}, "sites": [{"relaxed_in": "r2SCAN", "place": "the interior of GaN", "sort": "as an interstitial", "height_over_the_boundary_A": -10.6, "neighbours": "3 Ga at 1.97 Å", "counts_as_the_interface": false, "energy_eV": {"r2SCAN": 0.46, "HSE06": 0.52}}, {"relaxed_in": "r2SCAN", "place": "the interface", "sort": "as an interstitial", "height_over_the_boundary_A": -0.3, "neighbours": "3 Ga at 1.97 Å", "counts_as_the_interface": true, "energy_eV": {"r2SCAN": 0.62}, "band_offset_shift_eV": {"r2SCAN": null}}, {"relaxed_in": "r2SCAN", "place": "the interface", "sort": "as an interstitial", "height_over_the_boundary_A": 2.1, "neighbours": "3 Al at 1.88 Å", "counts_as_the_interface": true, "energy_eV": {"r2SCAN": 0.0, "HSE06": 0.0}, "band_offset_shift_eV": {"r2SCAN": null, "HSE06": null}}, {"relaxed_in": "r2SCAN", "place": "the interior of AlN", "sort": "as an interstitial", "height_over_the_boundary_A": 11.7, "neighbours": "2 Al at 1.75 to 1.84 Å", "moment_muB": {"r2SCAN": 1.0}, "counts_as_the_interface": false, "energy_eV": {"r2SCAN": 0.18, "HSE06": -0.29}}, {"relaxed_in": "r2SCAN", "place": "the interior of AlN", "sort": "as an interstitial", "height_over_the_boundary_A": 12.0, "neighbours": "3 Al at 1.88 to 1.89 Å", "moment_muB": {"r2SCAN": 0.5}, "counts_as_the_interface": false, "energy_eV": {"r2SCAN": 0.32}}], "change_in_an_electrons_potential_energy": {"about": "In r²SCAN, with the dopant on that lowest site: the median over the other atoms in slices of 4 Å, against the deep atoms of GaN.", "height_over_the_boundary_A": [-22, -18, -14, -10, -6, -2, 2, 5, 10, 14, 18, 21], "eV": [-0.23, -0.24, -0.12, 0.06, 0.31, 0.67, 1.26, 0.79, 0.53, 0.29, 0.06, -0.08]}, "why_null": ["For r²SCAN's shift, HSE06's shift and a shift in sites: the doped cell has a partly filled band or bent bands, so that the shift depends on where it's read."], "structures": {"about": "Cartesian positions in Å, both relaxed in r²SCAN. The doped one has the lowest site at the interface, and began with the dopant in a hole of the clean one. Atoms count from 1.", "cell": [[6.3656, 0.0, 0.0], [-3.1828, 5.5127, 0.0], [0.0, 0.0, 45.472]], "boundary_z": 23.05, "clean": ["N 0.000 1.838 0.713", "N -1.592 4.595 0.713", "N 3.182 1.838 0.712", "N 1.591 4.595 0.713", "Ga 1.591 0.920 1.349", "Ga -0.001 3.676 1.349", "Ga 4.774 0.920 1.349", "Ga 3.182 3.676 1.349", "N 1.591 0.919 3.311", "N -0.001 3.676 3.312", "N 4.774 0.919 3.312", "N 3.182 3.676 3.312", "Ga -0.001 1.838 3.937", "Ga -1.592 4.595 3.937", "Ga 3.182 1.838 3.937", "Ga 1.591 4.594 3.937", "N -0.001 1.838 5.900", "N -1.592 4.594 5.900", "N 3.182 1.838 5.900", "N 1.591 4.594 5.900", "Ga 1.591 0.919 6.526", "Ga -0.001 3.676 6.526", "Ga 4.774 0.919 6.526", "Ga 3.182 3.676 6.526", "N 1.591 0.919 8.490", "N -0.001 3.676 8.490", "N 4.774 0.919 8.490", "N 3.182 3.676 8.490", "Ga -0.001 1.838 9.115", "Ga -1.592 4.594 9.115", "Ga 3.182 1.838 9.115", "Ga 1.591 4.594 9.115", "N -0.001 1.838 11.079", "N -1.592 4.594 11.079", "N 3.182 1.838 11.079", "N 1.591 4.594 11.079", "Ga 1.591 0.919 11.705", "Ga -0.001 3.676 11.705", "Ga 4.773 0.919 11.705", "Ga 3.182 3.676 11.705", "N 1.590 0.919 13.668", "N -0.001 3.676 13.668", "N 4.773 0.919 13.668", "N 3.182 3.676 13.668", "Ga -0.001 1.838 14.294", "Ga -1.593 4.594 14.294", "Ga 3.182 1.838 14.294", "Ga 1.590 4.594 14.294", "N -0.001 1.838 16.258", "N -1.593 4.594 16.258", "N 3.182 1.838 16.258", "N 1.590 4.594 16.258", "Ga 1.590 0.919 16.884", "Ga -0.001 3.675 16.884", "Ga 4.773 0.919 16.884", "Ga 3.181 3.675 16.884", "N 1.590 0.919 18.848", "N -0.001 3.675 18.848", "N 4.773 0.919 18.848", "N 3.181 3.675 18.848", "Ga -0.001 1.838 19.473", "Ga -1.593 4.594 19.473", "Ga 3.181 1.837 19.473", "Ga 1.590 4.594 19.473", "N -0.001 1.837 21.437", "N -1.593 4.594 21.437", "N 3.181 1.837 21.437", "N 1.590 4.594 21.437", "Ga 1.590 0.919 22.066", "Ga -0.001 3.675 22.065", "Ga 4.773 0.918 22.066", "Ga 3.181 3.675 22.066", "N 1.590 0.918 24.035", "N -0.002 3.675 24.034", "N 4.773 0.918 24.034", "N 3.181 3.675 24.034", "Al -0.002 1.837 24.591", "Al -1.593 4.594 24.591", "Al 3.181 1.837 24.591", "Al 1.590 4.594 24.591", "N -0.001 1.837 26.488", "N -1.593 4.593 26.489", "N 3.181 1.837 26.489", "N 1.590 4.593 26.488", "Al 1.590 0.918 27.055", "Al -0.001 3.675 27.055", "Al 4.773 0.918 27.055", "Al 3.182 3.675 27.055", "N 1.590 0.918 28.951", "N -0.001 3.675 28.951", "N 4.773 0.918 28.951", "N 3.182 3.675 28.951", "Al -0.001 1.837 29.517", "Al -1.592 4.594 29.517", "Al 3.182 1.837 29.517", "Al 1.590 4.594 29.517", "N -0.001 1.837 31.413", "N -1.592 4.594 31.413", "N 3.182 1.837 31.413", "N 1.590 4.594 31.413", "Al 1.591 0.919 31.979", "Al -0.001 3.675 31.979", "Al 4.773 0.919 31.979", "Al 3.182 3.675 31.978", "N 1.591 0.919 33.874", "N -0.001 3.675 33.874", "N 4.774 0.919 33.874", "N 3.182 3.675 33.874", "Al -0.001 1.838 34.440", "Al -1.592 4.594 34.440", "Al 3.182 1.838 34.440", "Al 1.591 4.594 34.440", "N -0.001 1.838 36.336", "N -1.592 4.594 36.336", "N 3.182 1.838 36.336", "N 1.591 4.594 36.336", "Al 1.591 0.919 36.902", "Al -0.001 3.676 36.902", "Al 4.774 0.919 36.902", "Al 3.182 3.676 36.902", "N 1.591 0.920 38.798", "N -0.001 3.676 38.798", "N 4.774 0.919 38.798", "N 3.182 3.676 38.798", "Al -0.001 1.838 39.364", "Al -1.592 4.595 39.364", "Al 3.182 1.838 39.364", "Al 1.591 4.595 39.364", "N -0.001 1.838 41.260", "N -1.592 4.595 41.260", "N 3.182 1.838 41.260", "N 1.591 4.595 41.260", "Al 1.591 0.919 41.826", "Al -0.001 3.676 41.826", "Al 4.774 0.919 41.826", "Al 3.182 3.676 41.826", "N 1.591 0.920 43.722", "N -0.001 3.676 43.722", "N 4.774 0.920 43.722", "N 3.182 3.676 43.722", "Al 0.000 1.838 44.286", "Al -1.592 4.595 44.286", "Al 3.182 1.838 44.286", "Al 1.591 4.595 44.287"], "doped": ["N -0.002 1.839 0.695", "N -1.593 4.595 0.695", "N 3.181 1.839 0.695", "N 1.590 4.595 0.695", "Ga 1.589 0.920 1.322", "Ga -0.002 3.677 1.322", "Ga 4.772 0.920 1.322", "Ga 3.181 3.677 1.322", "N 1.590 0.920 3.286", "N -0.001 3.676 3.286", "N 4.773 0.920 3.286", "N 3.182 3.676 3.286", "Ga 0.000 1.838 3.912", "Ga -1.592 4.594 3.912", "Ga 3.182 1.838 3.912", "Ga 1.591 4.594 3.912", "N -0.002 1.839 5.870", "N -1.593 4.595 5.870", "N 3.181 1.839 5.870", "N 1.590 4.595 5.870", "Ga 1.589 0.920 6.501", "Ga -0.002 3.677 6.501", "Ga 4.772 0.920 6.501", "Ga 3.181 3.677 6.501", "N 1.590 0.920 8.456", "N -0.002 3.676 8.456", "N 4.773 0.920 8.456", "N 3.181 3.676 8.456", "Ga -0.001 1.839 9.089", "Ga -1.593 4.595 9.089", "Ga 3.181 1.839 9.089", "Ga 1.590 4.595 9.089", "N -0.002 1.839 11.042", "N -1.593 4.595 11.042", "N 3.181 1.839 11.042", "N 1.590 4.595 11.042", "Ga 1.589 0.920 11.677", "Ga -0.002 3.676 11.677", "Ga 4.773 0.920 11.677", "Ga 3.181 3.677 11.676", "N 1.589 0.920 13.629", "N -0.002 3.676 13.629", "N 4.773 0.920 13.628", "N 3.181 3.676 13.627", "Ga -0.001 1.839 14.268", "Ga -1.593 4.595 14.265", "Ga 3.181 1.839 14.265", "Ga 1.590 4.595 14.265", "N -0.002 1.839 16.219", "N -1.594 4.595 16.213", "N 3.181 1.840 16.213", "N 1.591 4.595 16.213", "Ga 1.593 0.918 16.856", "Ga -0.002 3.680 16.856", "Ga 4.769 0.918 16.856", "Ga 3.181 3.676 16.858", "N 1.596 0.916 18.801", "N -0.001 3.683 18.801", "N 4.767 0.916 18.801", "N 3.181 3.676 18.804", "Ga -0.001 1.839 19.423", "Ga -1.596 4.593 19.462", "Ga 3.182 1.843 19.462", "Ga 1.594 4.593 19.462", "N -0.002 1.839 21.340", "N -1.600 4.591 21.405", "N 3.181 1.847 21.405", "N 1.596 4.591 21.404", "Ga 1.573 0.930 22.048", "Ga -0.002 3.658 22.048", "Ga 4.788 0.930 22.048", "Ga 3.180 3.677 22.124", "N 1.516 0.963 23.952", "N -0.002 3.590 23.952", "N 4.848 0.964 23.952", "N 3.181 3.677 24.078", "Al -0.001 1.838 24.584", "Al -1.547 4.621 24.648", "Al 3.182 1.787 24.648", "Al 1.546 4.621 24.648", "N -0.001 1.838 26.522", "N -1.641 4.566 26.618", "N 3.182 1.895 26.618", "N 1.640 4.566 26.619", "Al 1.589 0.920 27.122", "Al -0.001 3.674 27.122", "Al 4.775 0.920 27.122", "Al 3.182 3.676 27.170", "N 1.586 0.922 29.035", "N -0.001 3.671 29.035", "N 4.778 0.922 29.035", "N 3.182 3.676 29.083", "Al -0.001 1.838 29.582", "Al -1.591 4.595 29.574", "Al 3.182 1.837 29.574", "Al 1.589 4.595 29.574", "N -0.001 1.838 31.487", "N -1.588 4.597 31.485", "N 3.182 1.834 31.485", "N 1.587 4.597 31.485", "Al 1.592 0.919 32.024", "Al -0.001 3.677 32.024", "Al 4.772 0.919 32.024", "Al 3.182 3.676 32.012", "N 1.590 0.920 33.929", "N -0.001 3.676 33.929", "N 4.773 0.920 33.929", "N 3.182 3.676 33.923", "Al -0.001 1.838 34.469", "Al -1.593 4.594 34.467", "Al 3.182 1.840 34.467", "Al 1.591 4.594 34.467", "N -0.001 1.838 36.373", "N -1.593 4.595 36.372", "N 3.182 1.839 36.372", "N 1.591 4.595 36.372", "Al 1.591 0.920 36.915", "Al -0.001 3.676 36.915", "Al 4.773 0.920 36.915", "Al 3.182 3.676 36.916", "N 1.591 0.920 38.819", "N -0.001 3.676 38.819", "N 4.773 0.920 38.819", "N 3.182 3.676 38.819", "Al -0.001 1.838 39.363", "Al -1.592 4.595 39.364", "Al 3.182 1.838 39.364", "Al 1.590 4.595 39.364", "N -0.001 1.838 41.266", "N -1.592 4.595 41.267", "N 3.182 1.838 41.267", "N 1.590 4.595 41.267", "Al 1.590 0.920 41.813", "Al -0.001 3.676 41.813", "Al 4.773 0.920 41.813", "Al 3.182 3.676 41.813", "N 1.590 0.920 43.715", "N -0.001 3.676 43.715", "N 4.773 0.920 43.715", "N 3.182 3.676 43.715", "Al -0.001 1.838 44.262", "Al -1.592 4.595 44.262", "Al 3.182 1.838 44.262", "Al 1.590 4.595 44.262", "F 3.182 0.000 25.232"]}, "notes_on_the_results": {"warnings": ["The clean cell has a built-in field, so its band edges are followed to the boundary, and in r²SCAN its offsets change by 0.11 eV for each Å by which that is placed differently.", "The cell's built-in field acts on any carriers that the dopant frees, so its values depend on the layers' thickness."]}, "run_times": ["r²SCAN relaxation in our DFT code, 26 runs (144 to 145 atoms): 68 to 647 s each on 16 vCPUs (AMD EPYC, Intel Xeon).", "search of the dopant's sites with the learned potential PET-MAD (144 atoms): 285 s on 16 vCPUs (AMD EPYC).", "r²SCAN single point in our DFT code, 12 runs (144 to 145 atoms): 36 to 789 s each on 16 vCPUs (AMD EPYC).", "r²SCAN single point in our DFT code (145 atoms): 364 s on 32 vCPUs (AMD EPYC).", "run in our DFT code that needed a larger machine, 3 runs (145 atoms): 705 to 730 s each on 32 vCPUs (AMD EPYC).", "r²SCAN single point in our DFT code (145 atoms): 1,339 s on 60 vCPUs (Intel Xeon).", "HSE06 single point in our DFT code, 2 runs (144 atoms): 128 to 205 s each on 16 vCPUs (AMD EPYC).", "HSE06 single point in our DFT code, 2 runs (145 atoms): 1,369 to 1,378 s each on 60 vCPUs (AMD EPYC, Intel Xeon).", "HSE06 single point in our DFT code, 4 runs (145 atoms): 160 to 341 s each on 32 vCPUs (AMD EPYC).", "r²SCAN band edges of a bulk crystal in our DFT code, 4 runs (4 atoms): 4 to 8 s each on 16 vCPUs (AMD EPYC).", "HSE06 band edges of a bulk crystal in our DFT code, 2 runs (4 atoms): 8 to 10 s each on 16 vCPUs (AMD EPYC)."]}